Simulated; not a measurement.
{"formula": "Fr2TlSbI6", "space_group": "Fm-3m", "property": "band gap", "method": {"name": "HSE06, without phonons or spin–orbit coupling, but for the values that name the coupling", "program": "dft", "known_error": "In our tests on ten halides of Tl or Pb, HSE06 without spin–orbit coupling missed the measured gap by 0.3 eV on average, either way."}, "notes": ["The change that spin–orbit coupling makes to the gap is from HSE06 made self-consistent with it.", "In our tests on five halides of Tl or Pb, HSE06's gap with the coupling was 0.4 to 1.0 eV narrower than the measured one.", "The remaining notes are on the crystal's structure and ground state.", "Nearly all the compounds of Fr from which the hull is built are copies of like elements' compounds, so a missing competing phase is likelier than usual.", "The ground state's two gaps alone don't show whether spin–orbit coupling has inverted the bands."], "caution": "Some of these results are doubtful; see the notes after them.", "structure": {"cell": {"a": 12.441}, "sites": [["Fr", "8c", 0.25, 0.25, 0.25], ["Tl", "4a", 0, 0, 0], ["Sb", "4b", 0.5, 0.5, 0.5], ["I", "24e", 0.2592, 0, 0]], "relaxed_in": "r²SCAN+rVV10", "starting_structure": "a guess, made by putting other elements into another crystal's structure, with its cell estimated from like compounds, by learned potentials and a fit to DFT's volumes"}, "values": {"band_gap_eV": 0.98, "gap_type": "direct", "valence_top_at": "Γ", "conduction_bottom_at": "Γ", "least_direct_gap_eV": 0.98, "band_gap_with_spin_orbit_eV": 0.29, "least_direct_gap_with_spin_orbit_eV": 0.29}, "ground_state": {"method": "r²SCAN+rVV10", "program": "dft", "energy_above_hull_meV_per_atom": 36, "band_gap_eV": 0.81, "band_gap_with_spin_orbit_eV": 0.16, "magnetic_order": "none"}, "notes_on_the_results": {"notes": ["In so narrow a gap the coupling may have inverted the bands, which this calculation doesn't check."]}, "run_times": {"this_property": ["HSE06 single point with band energies (10 atoms, 3×3×3 k-mesh, bands at 1 k-point): 15 s on 32 vCPUs (Intel Xeon).", "HSE06 single point (10 atoms, 16 k-points): 39 s on 16 vCPUs (Intel Xeon).", "HSE06+SOC single point (10 atoms, 3×3×3 k-mesh): 18 min on 32 vCPUs (Intel Xeon).", "HSE06+SOC single point with band energies, 3 runs (10 atoms, 3×3×3 k-mesh, bands at 2 k-points): 47 to 57 min each on 16 vCPUs (Intel Xeon), summing to 2.6 h.", "Together these used 51 vCPU-hours."]}}